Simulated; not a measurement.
{"formula": "Ti5Rh4Ir", "space_group": "P4/mmm", "property": "plasma frequency and Fermi velocity", "method": {"name": "r²SCAN", "program": "The DFT code and BoltzTraP2 26.3.1", "known_error": "In our tests on 28 metals, its plasma frequencies missed the measured ones by 13% in the median and were mostly too high, most of all in the magnets Fe and FeSn, at 1.7 and 2.6 times the measured."}, "notes": ["BoltzTraP2 interpolated the bands from 900 irreducible k-points. The sums over the Fermi surface are at 300 K, without spin–orbit coupling. The plasma frequency is Drude's, unscreened. All electrons are taken to have one mean free path λ, which isn't calculated. Correlations that make electrons heavier are left out.", "These are the figures of the magnetic order that is given, and can change much with that order."], "caution": "The crystal's structure or ground state is in some doubt; see the notes after the results.", "values": {"plasma_frequency_eV": 4.43, "rms_fermi_velocity_1e5_m_per_s": 3.62, "resistivity_times_mean_free_path_1e-16_ohm_m2": 10.1, "lowest_plasma_frequency_eV": 4.13, "highest_plasma_frequency_eV": 4.97, "resistivity_times_mean_free_path_along_best_axis_1e-16_ohm_m2": 8.51, "resistivity_times_mean_free_path_along_worst_axis_1e-16_ohm_m2": 11.1, "spin_polarisation_of_current_percent": -5}, "structure": {"cell": {"a": 2.941, "c": 17.082}, "sites": [["Ti", "1a", 0, 0, 0], ["Ti", "2g", 0, 0, 0.1995], ["Ti", "2g", 0, 0, 0.3995], ["Rh", "2h", 0.5, 0.5, 0.095], ["Rh", "2h", 0.5, 0.5, 0.3028], ["Ir", "1d", 0.5, 0.5, 0.5]], "relaxed_in": "r²SCAN", "starting_structure": "a calculated one from the Alexandria database"}, "ground_state": {"method": "r²SCAN", "program": "dft", "energy_above_hull_meV_per_atom": 24, "magnetic_order": "ferromagnetic", "kind_of_order_is_decided_in_this_method": false}, "notes_on_the_results": {"notes": ["The plasma frequency is 4.13 eV in the ab plane and 4.97 along c, with a root mean square of 4.43.", "The resistivity times λ is 11.1 × 10⁻¹⁶ Ω m² in the ab plane and 8.51 along c, with a harmonic mean of 10.1.", "The mean plasma frequency is 3.06 eV for the majority spin and 3.21 eV for the minority spin, which add in squares. In these sums the two spins have 0.42 and 0.43 states per eV and atom, with root-mean-square velocities of 3.56 and 3.68 × 10⁵ m/s. With one relaxation time, the current's spin polarisation is 5%, in favour of the minority spin.", "The remaining notes are on the crystal's structure and ground state.", "The magnetic order is undecided, since the lowest states are too close to rank with confidence. DFT often gives a metal weak moments that the real one lacks, so this one's may not be real."]}, "run_times": {"this_property": ["r²SCAN single point with band energies, 8 runs (10 atoms, 576 k-points, spin-polarised): from 18 s (bands at 63 k-points) to 35 s (bands at 320 k-points) on 16 vCPUs, summing to 3.7 min.", "BoltzTraP2, band interpolation and Boltzmann transport, 4 runs (10 atoms): from 7 s (25 bands, 63 irreducible k-points) to 16 s (29 bands, 900 irreducible k-points) on 4 vCPUs (AMD EPYC), summing to 45 s.", "Together these used 62 vCPU-minutes."]}}